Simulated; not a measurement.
{"material": "Si₀.₁₅₆₂₅Ge₀.₇₁₈₇₅Sn₀.₁₂₅/Si₀.₉₃₇₅Sn₀.₀₆₂₅ on Si₀.₂₅Ge₀.₇₅(001)", "family": "junctions of silicon, germanium and tin", "design": {"substrate": "Si0.25Ge0.75", "face": "001", "first": "Si0.15625Ge0.71875Sn0.125", "second": "Si0.9375Sn0.0625"}, "junction": "Si₀.₁₅₆₂₅Ge₀.₇₁₈₇₅Sn₀.₁₂₅/Si₀.₉₃₇₅Sn₀.₀₆₂₅ on Si₀.₂₅Ge₀.₇₅(001)", "substrate": "Si0.25Ge0.75", "face": "001", "method": "VASP. Each layer is strained to the substrate's lattice and relaxed in r²SCAN+rVV10. Its band edges are HSE06's, plus the shift that spin–orbit coupling gives the valence edge in r²SCAN. A superlattice of the two, relaxed in r²SCAN, lines them up. An alloy's conduction edge is the centre of its lowest unfolded valley. Its valence edge comes from the centre of its cell's three top levels, split again by the standard three-band formula, with its parents' calculated splitting under this strain and the cell's own strength of spin–orbit coupling.", "check_against_measurements": {"summary": "Against 19 measured junctions on (001), the barrier for holes missed by 0.10 eV on average, which passed narrowly. Most were measured by only one laboratory each, 17 have pure silicon as one side, and only three differ in tin, by up to 10%. The four barriers for electrons all join silicon to alloys with at most 35% germanium, so those in germanium-rich or tin alloys are unchecked, as are junctions of germanium with its tin alloys, the (110) face and the gaps.", "properties": {"barrier for holes": {"bar": "met", "least_change_taken_as_resolved": "0.2 eV"}, "barrier for electrons": {"bar": "missed, with only four measured junctions against the six needed, though those were 0.05 eV off on average", "least_change_taken_as_resolved": "0.2 eV"}}}, "limits": "The atoms are at rest and the interfaces abrupt. Each layer is taken as coherent and uniform, whether or not it could be grown so. This method's gaps are mostly too small, by up to about 0.3 eV in cubic III–V compounds, 0.5 in cubic II–VI ones and 0.9 in ZnO, so it can close a narrow gap that is really open. Against the centre of the top levels in cells of 256 atoms, in r²SCAN without spin–orbit coupling, an alloy's valence edge was mostly within 0.04 eV, but up to 0.12 too low in alloys of very unlike anions, whose highest, partly localised level lay up to 0.18 above it. The small cell also mixes the valleys, so the conduction edge can lie 0.3 eV above the cell's lowest level, and is then uncertain by about 0.1.", "definition": "A barrier is the step in energy that a carrier meets in passing from the first layer into the second, as the mean of the superlattice's two interfaces. For electrons it is the second layer's conduction edge less the first's, and for holes the first layer's valence edge less the second's.", "barriers_eV": {"HSE06": {"electrons": -0.512, "holes": 0.598}, "HSE06 with spin–orbit coupling": {"electrons": -0.512, "holes": 0.691}}, "alignment_as_calculated": "of type II, with electrons in the second layer and holes in the first, whose edges lie 0.01 eV apart (within the method's error of touching)", "first_layer": {"material": "Si0.15625Ge0.71875Sn0.125", "cell": "one special quasirandom structure of 32 atoms", "unstrained_a_by_Vegards_law_A": 5.726, "mean_strain_in_plane_percent": -2.27, "strain_along_growth_axis_percent": 1.71, "mean_tensile_stress_in_plane_GPa": -3.4, "mean_bond_lengths_A": {"Ge–Ge": 2.439, "Ge–Sn": 2.562, "Si–Ge": 2.402, "Si–Si": 2.366, "Si–Sn": 2.536, "Sn–Sn": 2.687}, "band_gap_eV": {"HSE06": 0.628, "HSE06 with spin–orbit coupling": 0.525}, "HSE06_valleys_above_conduction_edge_eV": {"L": [0.1, 0.0, 0.11, 0.05], "Δ": [0.03, 0.04, 0.35], "X": [0.13, 0.14, 0.4], "Γ": [0.37]}, "splitting_of_top_two_valence_bands_from_its_parents_under_this_strain_eV": 0.137, "small_cells_own_highest_level_above_the_valence_edge_eV": 0.027, "structure_before_relaxing": {"cell_A": [[7.914, 0.0, 0.0], [0.0, 7.914, 0.0], [0.0, 0.0, 11.702]], "symbols": ["Sn", "Ge", "Si", "Ge", "Ge", "Ge", "Ge", "Sn", "Ge", "Ge", "Sn", "Ge", "Ge", "Ge", "Sn", "Ge", "Si", "Si", "Ge", "Ge", "Si", "Ge", "Ge", "Ge", "Ge", "Ge", "Ge", "Ge", "Ge", "Ge", "Ge", "Si"], "positions_A": [[0.0, 0.0, 0.731], [1.978, 0.0, 2.194], [1.978, 1.978, 3.657], [0.0, 1.978, 5.12], [0.0, 0.0, 6.582], [1.978, 0.0, 8.045], [1.978, 1.978, 9.508], [0.0, 1.978, 10.971], [0.0, 3.957, 0.731], [1.978, 3.957, 2.194], [1.978, 5.935, 3.657], [0.0, 5.935, 5.12], [0.0, 3.957, 6.582], [1.978, 3.957, 8.045], [1.978, 5.935, 9.508], [0.0, 5.935, 10.971], [3.957, 0.0, 0.731], [5.935, 0.0, 2.194], [5.935, 1.978, 3.657], [3.957, 1.978, 5.12], [3.957, 0.0, 6.582], [5.935, 0.0, 8.045], [5.935, 1.978, 9.508], [3.957, 1.978, 10.971], [3.957, 3.957, 0.731], [5.935, 3.957, 2.194], [5.935, 5.935, 3.657], [3.957, 5.935, 5.12], [3.957, 3.957, 6.582], [5.935, 3.957, 8.045], [5.935, 5.935, 9.508], [3.957, 5.935, 10.971]]}, "structure_after_relaxing": {"cell_A": [[7.914, 0.0, 0.0], [0.0, 7.914, 0.0], [0.0, 0.0, 11.648]], "symbols": ["Sn", "Ge", "Si", "Ge", "Ge", "Ge", "Ge", "Sn", "Ge", "Ge", "Sn", "Ge", "Ge", "Ge", "Sn", "Ge", "Si", "Si", "Ge", "Ge", "Si", "Ge", "Ge", "Ge", "Ge", "Ge", "Ge", "Ge", "Ge", "Ge", "Ge", "Si"], "positions_A": [[-0.043, -0.044, 0.846], [2.129, 0.107, 2.199], [2.011, 1.99, 3.647], [0.008, 1.972, 5.034], [-0.032, 0.033, 6.547], [2.023, 0.052, 7.883], [2.109, 1.976, 9.347], [0.003, 2.041, 10.797], [-0.03, 3.982, 0.809], [2.003, 3.865, 2.151], [2.009, 5.933, 3.68], [-0.098, 5.946, 5.156], [-0.037, 3.928, 6.542], [2.013, 3.902, 7.894], [2.023, 5.934, 9.482], [-0.092, 5.851, 10.941], [4.021, 0.013, 0.745], [5.803, 0.004, 2.284], [5.903, 1.961, 3.643], [3.947, 1.965, 5.091], [3.982, 0.019, 6.523], [5.884, -0.004, 7.986], [5.828, 1.979, 9.362], [3.987, 1.947, 10.919], [3.985, 3.948, 0.71], [5.906, 3.956, 2.232], [5.886, 5.957, 3.666], [4.042, 5.958, 5.21], [3.987, 3.942, 6.514], [5.89, 3.957, 7.997], [5.878, 5.927, 9.484], [4.041, 5.969, 11.044]]}}, "second_layer": {"material": "Si0.9375Sn0.0625", "cell": "one special quasirandom structure of 32 atoms", "unstrained_a_by_Vegards_law_A": 5.5, "mean_strain_in_plane_percent": 1.75, "strain_along_growth_axis_percent": -1.39, "mean_tensile_stress_in_plane_GPa": 2.9, "mean_bond_lengths_A": {"Si–Si": 2.38, "Si–Sn": 2.541}, "band_gap_eV": {"HSE06": 0.714, "HSE06 with spin–orbit coupling": 0.704}, "HSE06_valleys_above_conduction_edge_eV": {"Δ": [0.32, 0.32, 0.0], "X": [0.44, 0.41, 0.14], "L": [0.98, 1.0, 1.0, 0.98], "Γ": [2.12]}, "splitting_of_top_two_valence_bands_from_its_parents_under_this_strain_eV": 0.193, "small_cells_own_highest_level_above_the_valence_edge_eV": -0.025, "structure_before_relaxing": {"cell_A": [[7.914, 0.0, 0.0], [0.0, 7.914, 0.0], [0.0, 0.0, 10.823]], "symbols": ["Si", "Si", "Si", "Si", "Si", "Si", "Si", "Si", "Si", "Si", "Si", "Si", "Si", "Si", "Si", "Si", "Si", "Si", "Si", "Si", "Si", "Sn", "Si", "Si", "Si", "Si", "Si", "Si", "Si", "Si", "Si", "Sn"], "positions_A": [[0.0, 0.0, 0.676], [1.978, 0.0, 2.029], [1.978, 1.978, 3.382], [0.0, 1.978, 4.735], [0.0, 0.0, 6.088], [1.978, 0.0, 7.44], [1.978, 1.978, 8.793], [0.0, 1.978, 10.146], [0.0, 3.957, 0.676], [1.978, 3.957, 2.029], [1.978, 5.935, 3.382], [0.0, 5.935, 4.735], [0.0, 3.957, 6.088], [1.978, 3.957, 7.44], [1.978, 5.935, 8.793], [0.0, 5.935, 10.146], [3.957, 0.0, 0.676], [5.935, 0.0, 2.029], [5.935, 1.978, 3.382], [3.957, 1.978, 4.735], [3.957, 0.0, 6.088], [5.935, 0.0, 7.44], [5.935, 1.978, 8.793], [3.957, 1.978, 10.146], [3.957, 3.957, 0.676], [5.935, 3.957, 2.029], [5.935, 5.935, 3.382], [3.957, 5.935, 4.735], [3.957, 3.957, 6.088], [5.935, 3.957, 7.44], [5.935, 5.935, 8.793], [3.957, 5.935, 10.146]]}, "structure_after_relaxing": {"cell_A": [[7.914, 0.0, 0.0], [0.0, 7.914, 0.0], [0.0, 0.0, 10.847]], "symbols": ["Si", "Si", "Si", "Si", "Si", "Si", "Si", "Si", "Si", "Si", "Si", "Si", "Si", "Si", "Si", "Si", "Si", "Si", "Si", "Si", "Si", "Sn", "Si", "Si", "Si", "Si", "Si", "Si", "Si", "Si", "Si", "Sn"], "positions_A": [[0.0, 0.004, 0.677], [1.964, 0.021, 2.057], [1.959, 1.998, 3.39], [0.018, 1.993, 4.716], [0.111, 0.015, 5.976], [1.954, 0.019, 7.422], [1.972, 1.985, 8.813], [0.015, 1.999, 10.198], [0.023, 3.954, 0.707], [1.964, 3.939, 2.063], [1.979, 5.917, 3.362], [0.019, 5.917, 4.713], [0.003, 3.934, 6.073], [1.958, 3.942, 7.428], [1.863, 5.936, 8.711], [0.026, 5.914, 10.193], [3.959, 0.118, 0.771], [5.952, 0.021, 2.06], [5.953, 1.978, 3.417], [3.936, 1.993, 4.722], [3.839, -0.002, 6.008], [5.951, 0.018, 7.434], [5.935, 2.094, 8.914], [3.938, 2.003, 10.203], [3.942, 3.846, 0.803], [5.954, 3.938, 2.066], [5.933, 5.938, 3.39], [3.936, 5.919, 4.719], [3.953, 3.957, 6.102], [5.957, 3.931, 7.433], [6.06, 5.811, 8.813], [3.939, 5.92, 10.192]]}}, "superlattice_before_relaxing": {"cell_A": [[7.914, 0.0, 0.0], [0.0, 7.914, 0.0], [0.0, 0.0, 33.742]], "symbols": ["Sn", "Ge", "Si", "Ge", "Ge", "Ge", "Ge", "Sn", "Ge", "Ge", "Sn", "Ge", "Ge", "Ge", "Sn", "Ge", "Si", "Si", "Ge", "Ge", "Si", "Ge", "Ge", "Ge", "Ge", "Ge", "Ge", "Ge", "Ge", "Ge", "Ge", "Si", "Sn", "Ge", "Si", "Ge", "Ge", "Ge", "Sn", "Ge", "Si", "Si", "Ge", "Ge", "Ge", "Ge", "Ge", "Ge", "Si", "Si", "Si", "Si", "Si", "Si", "Si", "Si", "Si", "Si", "Si", "Si", "Si", "Si", "Si", "Si", "Si", "Si", "Si", "Si", "Si", "Sn", "Si", "Si", "Si", "Si", "Si", "Si", "Si", "Si", "Si", "Sn", "Si", "Si", "Si", "Si", "Si", "Si", "Si", "Si", "Si", "Si", "Si", "Si", "Si", "Si", "Si", "Si"], "positions_A": [[7.871, 7.87, 0.846], [2.129, 0.107, 2.199], [2.011, 1.99, 3.647], [0.008, 1.972, 5.034], [7.882, 0.033, 6.547], [2.023, 0.052, 7.883], [2.109, 1.976, 9.347], [0.003, 2.041, 10.797], [7.884, 3.982, 0.809], [2.003, 3.865, 2.151], [2.009, 5.933, 3.68], [7.816, 5.946, 5.156], [7.877, 3.928, 6.542], [2.013, 3.902, 7.894], [2.023, 5.934, 9.482], [7.822, 5.851, 10.941], [4.021, 0.013, 0.745], [5.803, 0.004, 2.284], [5.903, 1.961, 3.643], [3.947, 1.965, 5.091], [3.982, 0.019, 6.523], [5.884, 7.91, 7.986], [5.828, 1.979, 9.362], [3.987, 1.947, 10.919], [3.985, 3.948, 0.71], [5.906, 3.956, 2.232], [5.886, 5.957, 3.666], [4.042, 5.958, 5.21], [3.987, 3.942, 6.514], [5.89, 3.957, 7.997], [5.878, 5.927, 9.484], [4.041, 5.969, 11.044], [7.871, 7.87, 12.493], [2.129, 0.107, 13.847], [2.011, 1.99, 15.294], [0.008, 1.972, 16.681], [7.884, 3.982, 12.457], [2.003, 3.865, 13.798], [2.009, 5.933, 15.328], [7.816, 5.946, 16.804], [4.021, 0.013, 12.393], [5.803, 0.004, 13.932], [5.903, 1.961, 15.291], [3.947, 1.965, 16.739], [3.985, 3.948, 12.358], [5.906, 3.956, 13.88], [5.886, 5.957, 15.314], [4.042, 5.958, 16.858], [0.0, 0.004, 18.149], [1.964, 0.021, 19.529], [1.959, 1.998, 20.861], [0.018, 1.993, 22.188], [0.111, 0.015, 23.448], [1.954, 0.019, 24.894], [1.972, 1.985, 26.285], [0.015, 1.999, 27.669], [0.023, 3.954, 18.178], [1.964, 3.939, 19.535], [1.979, 5.917, 20.834], [0.019, 5.917, 22.185], [0.003, 3.934, 23.544], [1.958, 3.942, 24.9], [1.863, 5.936, 26.183], [0.026, 5.914, 27.665], [3.959, 0.118, 18.242], [5.952, 0.021, 19.532], [5.953, 1.978, 20.889], [3.936, 1.993, 22.194], [3.839, 7.912, 23.48], [5.951, 0.018, 24.906], [5.935, 2.094, 26.386], [3.938, 2.003, 27.675], [3.942, 3.846, 18.275], [5.954, 3.938, 19.538], [5.933, 5.938, 20.861], [3.936, 5.919, 22.19], [3.953, 3.957, 23.574], [5.957, 3.931, 24.905], [6.06, 5.811, 26.285], [3.939, 5.92, 27.663], [0.0, 0.004, 28.996], [1.964, 0.021, 30.375], [1.959, 1.998, 31.708], [0.018, 1.993, 33.034], [0.023, 3.954, 29.025], [1.964, 3.939, 30.381], [1.979, 5.917, 31.68], [0.019, 5.917, 33.031], [3.959, 0.118, 29.089], [5.952, 0.021, 30.379], [5.953, 1.978, 31.735], [3.936, 1.993, 33.04], [3.942, 3.846, 29.121], [5.954, 3.938, 30.384], [5.933, 5.938, 31.708], [3.936, 5.919, 33.037]]}, "superlattice_after_relaxing": {"cell_A": [[7.914, 0.0, 0.0], [0.0, 7.914, 0.0], [0.0, 0.0, 33.742]], "symbols": ["Sn", "Ge", "Si", "Ge", "Ge", "Ge", "Ge", "Sn", "Ge", "Ge", "Sn", "Ge", "Ge", "Ge", "Sn", "Ge", "Si", "Si", "Ge", "Ge", "Si", "Ge", "Ge", "Ge", "Ge", "Ge", "Ge", "Ge", "Ge", "Ge", "Ge", "Si", "Sn", "Ge", "Si", "Ge", "Ge", "Ge", "Sn", "Ge", "Si", "Si", "Ge", "Ge", "Ge", "Ge", "Ge", "Ge", "Si", "Si", "Si", "Si", "Si", "Si", "Si", "Si", "Si", "Si", "Si", "Si", "Si", "Si", "Si", "Si", "Si", "Si", "Si", "Si", "Si", "Sn", "Si", "Si", "Si", "Si", "Si", "Si", "Si", "Si", "Si", "Sn", "Si", "Si", "Si", "Si", "Si", "Si", "Si", "Si", "Si", "Si", "Si", "Si", "Si", "Si", "Si", "Si"], "positions_A": [[7.879, 7.916, 0.753], [2.106, 0.124, 2.178], [2.004, 1.989, 3.644], [0.0, 1.97, 5.024], [7.881, 0.031, 6.541], [2.029, 0.049, 7.874], [2.111, 1.972, 9.348], [0.004, 2.029, 10.809], [7.901, 3.943, 0.715], [1.986, 3.843, 2.127], [1.99, 5.93, 3.638], [7.82, 5.943, 5.15], [7.876, 3.925, 6.539], [2.017, 3.903, 7.893], [2.022, 5.936, 9.491], [7.819, 5.857, 10.958], [4.008, 0.02, 0.742], [5.824, -0.01, 2.241], [5.911, 1.961, 3.598], [3.957, 1.965, 5.067], [3.985, 0.011, 6.499], [5.88, 7.906, 7.98], [5.827, 1.975, 9.364], [3.987, 1.946, 10.929], [3.972, 3.937, 0.701], [5.927, 3.965, 2.179], [5.908, 5.953, 3.637], [4.038, 5.954, 5.165], [3.989, 3.946, 6.498], [5.889, 3.96, 7.998], [5.876, 5.929, 9.492], [4.042, 5.97, 11.058], [7.869, 7.869, 12.532], [2.138, 0.102, 13.881], [2.01, 1.998, 15.314], [0.024, 1.967, 16.723], [7.879, 3.978, 12.468], [1.998, 3.87, 13.815], [2.019, 5.926, 15.369], [7.808, 5.956, 16.83], [4.021, 0.014, 12.412], [5.79, 0.009, 13.969], [5.896, 1.963, 15.343], [3.924, 2.0, 16.789], [3.985, 3.948, 12.377], [5.906, 3.95, 13.909], [5.873, 5.956, 15.345], [4.046, 5.923, 16.926], [-0.017, 0.026, 18.186], [1.972, 0.001, 19.515], [1.978, 2.012, 20.81], [0.029, 1.999, 22.154], [0.116, 0.025, 23.43], [1.947, 0.021, 24.889], [1.97, 1.983, 26.286], [0.023, 2.005, 27.687], [-0.031, 3.94, 18.147], [1.963, 3.961, 19.461], [1.969, 5.906, 20.823], [0.017, 5.915, 22.184], [0.005, 3.929, 23.537], [1.955, 3.942, 24.901], [1.858, 5.939, 26.178], [0.037, 5.91, 27.676], [3.963, 0.028, 18.208], [5.932, 0.034, 19.542], [5.93, 1.98, 20.9], [3.922, 2.001, 22.198], [3.833, 7.911, 23.476], [5.956, 0.022, 24.9], [5.94, 2.095, 26.395], [3.934, 1.999, 27.676], [3.98, 3.934, 18.222], [5.944, 3.927, 19.547], [5.936, 5.938, 20.859], [3.932, 5.914, 22.183], [3.95, 3.96, 23.579], [5.96, 3.929, 24.907], [6.068, 5.812, 26.289], [3.933, 5.928, 27.657], [0.008, 0.001, 29.003], [1.964, 0.023, 30.397], [1.977, 1.974, 31.771], [-0.025, 2.054, 33.019], [0.042, 3.957, 29.059], [1.994, 3.934, 30.438], [2.006, 5.939, 31.727], [0.007, 5.851, 33.005], [3.958, 0.118, 29.101], [5.96, 0.014, 30.381], [5.95, 1.992, 31.701], [3.996, 1.943, 33.074], [3.927, 3.848, 29.109], [5.931, 3.947, 30.362], [5.921, 5.925, 31.71], [3.963, 5.969, 33.108]]}, "run_times": ["r²SCAN+rVV10 relaxation of a strained layer in VASP, 2 runs (32 atoms): 1,118 to 2,014 s each on 16 vCPUs (AMD EPYC).", "r²SCAN and HSE06 levels of a strained layer in VASP, 2 runs (32 atoms): 625 to 3,467 s each on 16 vCPUs (AMD EPYC).", "r²SCAN levels of a strained layer, without and with spin–orbit coupling, in VASP, 2 runs (32 atoms): 264 to 1,053 s each on 16 vCPUs (AMD EPYC, Intel Xeon).", "r²SCAN relaxation of the superlattice in VASP (96 atoms): 964 s on 60 vCPUs (AMD EPYC)."]}